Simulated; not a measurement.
{"formula": "FeSi2", "space_group": "Cmce", "property": "point defect", "of": {"defect": "Ga on Si's site", "site": ["Si", "16g", 0.1282, 0.2265, 0.4506]}, "method": {"name": "DD-RSH-CAM supercell at one k-point, with the atoms relaxed from where r²SCAN left them after a search in PBEsol, and corrected for its size, with r²SCAN's changes of energy in a larger supercell of 144 atoms", "program": "VASP 6.6.1, with our DFT code for the band gap and the permittivities, and pydefect 0.10.1 for the correction", "known_error": "Four deep acceptors' levels were 0.4 to 1.2 eV deeper than measured; those tests had no larger supercell and no relaxation in the hybrid."}, "notes": ["An element's sites are numbered in the order in which the structure lists them.", "The remaining notes are on the crystal's structure and ground state.", "In an intermetallic compound, boride, carbide or silicide of a transition metal, the gap in r²SCAN can be too wide as well as too narrow."], "caution": "Some of these results are doubtful; see the notes after them.", "structure": {"cell": {"a": 9.815, "b": 7.704, "c": 7.755}, "sites": [["Fe", "8d", 0.2168, 0, 0], ["Fe", "8f", 0, 0.1932, 0.1878], ["Si", "16g", 0.1267, 0.0444, 0.727], ["Si", "16g", 0.1282, 0.2265, 0.4506]], "relaxed_in": "r²SCAN", "starting_structure": "a measured one from the Crystallography Open Database"}, "values": {"stable_charges": null, "transition_levels": null}, "ground_state": {"method": "r²SCAN", "program": "our DFT code", "energy_above_hull_meV_per_atom": 0, "magnetic_order": "none"}, "notes_on_the_results": {"notes": ["Charges from +1 to −1 were calculated, in a supercell of 72 atoms whose images lie 9.8 Å apart. There, at one mean-value k-point, away from Γ, VASP relaxed 22 defect structures with PBEsol, and then, with r²SCAN, the best at each charge that the defect held. A relaxation stops, often at its first step in the second functional, once it is predicted to gain under 4 meV more in the first or 8 meV in the second, and that gain is counted. One that runs out of steps may have up to 50 meV left. The size correction (after Kumagai and Oba) uses a static permittivity of 38 to 40 by axis. Each of two sites of Si had its own search through the charges. The numbers here are for the site Si2, on which the defect costs least in r²SCAN, to within 0.05 eV, at a charge of 0.", "VASP then relaxed the perfect cell and three of the defect's structures in DD-RSH-CAM, on the same lattice. The perfect cell's atoms moved by up to 0.04 Å, which gained 0.20 eV, and the defect's structures were given the same moves beforehand. The valence-band top is the perfect cell's highest level, moved by r²SCAN's step from its k-point to the true top. The gap of 1.50 eV is DD-RSH-CAM's by our DFT code on r²SCAN's structure, plus the 0.03 eV by which relaxing widened it at the cell's k-point. DD-RSH-CAM's share of exact exchange falls from 100% at short range to 5% at long range, which is the inverse of the crystal's electronic permittivity, and is half way between at 0.3 Å. Where a band edge is made of d levels whose shell isn't full, DD-RSH-CAM's gap can be far too wide: by 1 to 3 eV in the monoxides from MnO to NiO (Liu et al., 2020, J. Phys.: Condens. Matter 32, 015502). In our tests it is 0.7 eV too wide in TiO₂, whose shell is empty, and in LiCoO₂, whose cobalt has no moment, it is 6.5 eV where HSE06 gives 4.2.", "With r²SCAN, VASP also relaxed the states that are stable or nearly so in a larger supercell, of 144 atoms whose images lie 12.5 Å apart, and corrected them likewise. That changed their energies by +0.02 eV at 0 and +0.01 eV at −1. DD-RSH-CAM wasn't run in that cell, and its energies at those charges are given the same changes.", "Its levels in DD-RSH-CAM aren't settled, since not every run finished soundly.", "Counting from the valence-band top, the study from r²SCAN's energies, in HSE06's gap of 1.6 eV, has (0/−1) at 0.28 eV. That puts (0/−1) 1.31 eV below HSE06's conduction-band bottom.", "These further numbers aren't settled. By DD-RSH-CAM's own states, at +1 and −1, the charge is −1 throughout the gap."]}, "run_times": {"this_property": ["Our DFT code, r²SCAN DFPT permittivity and Born charges with their ground state (24 atoms, 72 k-points, further k-points of its own for the field's response): 58 s on 16 vCPUs (AMD EPYC).", "Our DFT code, RPA@r²SCAN dielectric matrix at one q-point with its ground state (24 atoms, 2 k-points, 1,223 empty bands, 150 eV screening cutoff): 47 s on 16 vCPUs (AMD EPYC).", "Our DFT code, DD-RSH-CAM single point (24 atoms, 64 k-points): 4.8 min on 16 vCPUs (AMD EPYC).", "Our DFT code, DD-RSH-CAM's screened stand-in single point with band energies (24 atoms, 64 k-points, bands at 4 k-points): 4.9 min on 16 vCPUs (AMD EPYC).", "Our DFT code, r²SCAN single point (24 atoms, 36 k-points): 13 s on 4 vCPUs (AMD EPYC).", "Our DFT code, HSE06 single point with band energies (24 atoms, 64 k-points, bands at 4 k-points): 3.9 min on 16 vCPUs (AMD EPYC).", "Our DFT code, r²SCAN single point with band energies (24 atoms, 64 k-points, bands at 4 k-points): 18 s on 4 vCPUs (AMD EPYC).", "Our DFT code, r²SCAN DFPT Γ-point phonons, permittivity and Born charges with their ground state (24 atoms, 72 k-points, further k-points of its own for the field's response): 91 s on 16 vCPUs (AMD EPYC).", "pydefect, finite-size charge corrections, 39 runs: 2 to 4 s each on 4 vCPUs, summing to 98 s.", "Its runs, timed or not, include those on the perfect crystal, and the semilocal search for the defect's structures."]}}